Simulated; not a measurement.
{"formula": "Sc5Rh4Si10", "space_group": "P4/mbm", "property": "Bader charges", "method": {"name": "r²SCAN, with Bader's analysis of the density", "program": "our DFT code", "known_error": "In our tests on over 100 crystals, our DFT code's and VASP's mean charges of an element differed by 0.01 e in the median, and by about 0.3 e at most, in perchlorates, where our DFT code's match a calculation with all the electrons."}, "notes": ["Sites are numbered by element in the order of the structure's list, and are given only where an element's atoms differ by 0.05 e or more.", "A Bader charge is not an oxidation state: in a salt it's usually smaller, and in an alloy it also counts how the atoms share the space.", "Our own script averages the atoms' charges, and gives any maximum of the density on a bond between two like atoms of a non-metal or metalloid to those atoms.", "Electrons between the atoms, as in an electride, count as an atom's unless the density has a maximum there."], "structure": {"cell": {"a": 12.341, "c": 4.044}, "sites": [["Sc", "2a", 0, 0, 0], ["Sc", "4h", 0.1137, 0.6137, 0.5], ["Sc", "4h", 0.3256, 0.8256, 0.5], ["Rh", "8i", 0.0205, 0.2458, 0], ["Si", "4g", 0.4341, 0.9341, 0], ["Si", "8i", 0.1637, 0.7992, 0], ["Si", "8j", 0.0039, 0.1537, 0.5]], "relaxed_in": "r²SCAN", "starting_structure": "a calculated one from the Materials Project"}, "values": {"mean_charges_e": {"Sc": 1.6, "Rh": -1.73, "Si": -0.11}, "charges_of_unlike_sites_e": {"Sc1": 1.55, "Sc2": 1.64, "Sc3": 1.57, "Si1": -0.57, "Si2": -0.12, "Si3": 0.15}, "mean_basin_volumes_Å3": {"Sc": 11.1, "Rh": 21.1, "Si": 16.8}}, "ground_state": {"method": "r²SCAN", "program": "our DFT code", "energy_above_hull_meV_per_atom": 32, "magnetic_order": "none"}, "run_times": {"this_property": ["Our DFT code, r²SCAN single point with Bader charges (38 atoms, 144 k-points): 49 s on 16 vCPUs (AMD EPYC)."]}}